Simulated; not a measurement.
{"formula": "Mg3W2Al18", "space_group": "Fd-3m", "property": "surface energy and work function", "of": {"face": "(1 0 0)", "terminations": ["4 Al, with Al at 0.61 Å beneath it as cut", "2 Al, with MgAl4 at 0.75 Å beneath it as cut"]}, "method": {"name": "r²SCAN on a slab", "program": "dft", "known_error": "In our r²SCAN tests, work functions were 0.2 eV too low on average and up to 0.7 (37 faces of 16 crystals), and five elements' mean surface energies within 21% of measurement; compounds' are untested."}, "notes": ["The surface stress is rough: in our test on one face of a metal, it went from 0.8 to 1.9 N/m with the mesh and the thickness.", "The cut breaks 24.5 Al–Al (2.69 to 2.97 Å), 18.8 Mg–Al (3.11 to 3.20 Å), 5.6 W–Al (2.59 to 2.84 Å) and 1.9 Mg–Mg (3.16 Å) bonds per nm², for the two new faces together.", "The slab's two sides differ, so its energy and stress are their means, and any pair of numbers is in the order of the terminations.", "The slab is bare and stoichiometric. A learned potential (PET-OMat) chose its cut and starting positions, from which r²SCAN relaxed it, with its middle held. A reconstruction may have been missed, and no other thickness was tried.", "The values leave out spin–orbit coupling."], "values": {"mean_surface_energy_J_per_m2": 1.21, "work_function_eV": [4.33, 4.46], "mean_tensile_surface_stress_averaged_over_directions_N_per_m": 2.4, "outer_atoms_move_out_from_slab_middle_A": [{"Al": -0.07}, {"Al": 0.02}]}, "structure": {"origin_choice": 2, "cell": {"a": 14.577}, "sites": [["Mg", "8a", 0.125, 0.125, 0.125], ["Mg", "16c", 0, 0, 0], ["W", "16d", 0.5, 0.5, 0.5], ["Al", "48f", 0.4829, 0.125, 0.125], ["Al", "96g", 0.0588, 0.0588, 0.3235]], "relaxed_in": "r²SCAN", "starting_structure": "a calculated one from the Materials Project", "slab": {"atoms": 92, "thickness_A": 14.6, "surface_cell": {"a": 10.31, "b": 10.31, "gamma": 90.0}}}, "ground_state": {"method": "r²SCAN", "program": "dft", "energy_above_hull_meV_per_atom": 0, "magnetic_order": "none"}, "notes_on_the_results": {"notes": ["Another cut of this face gives 1.18 J/m², as the mean of its two sides."]}, "run_times": {"this_property": ["The learned potential PET-OMat, first guess at the structure, which DFT may not use (46 atoms): 11 s on 4 vCPUs (Intel Xeon).", "The learned potential PET-OMat, screening and relaxations of candidate slabs, 4 runs: from 67 s (at most 112 atoms, 1 face) to 4.3 min (at most 200 atoms, 4 faces) on 16 vCPUs (AMD EPYC), summing to 9.1 min.", "r²SCAN relaxation in a fixed cell, 7 runs (92 atoms, cell with vacuum): from 34 s (16 k-points, 6 steps) to 1.8 min (12 k-points, 7 steps) on 16 vCPUs (AMD EPYC), summing to 8.8 min.", "r²SCAN single point, 10 runs: from 51 s (46 atoms, 288 k-points) to 2.3 min (92 atoms, 24 k-points, cell with vacuum) on 16 vCPUs (AMD EPYC), summing to 14 min.", "Together these used 8.6 vCPU-hours.", "These runs were for 7 cuts of its faces together."]}}